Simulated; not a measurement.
{"material": "amorphous SiO₂/largely crystalline HfO₂ with an oxide layer of 50% Ca and 50% Na", "family": "dipole layers between amorphous silica and largely crystalline hafnia", "design": {"dopant": "Na", "codopant": "Ca", "share": 50}, "added_cations_1e14_per_cm2": {"Ca": 3.63, "Na": 3.63}, "method": "Learned potentials made this structure. NEP89 quenched the two films, and PET-MAD relaxed them, and then, with every mass set to 25 u, melted the middle of the stack at 5000 K, held it at 3200 K for 4.5 ps, cooled it to 1400 K in 9 ps and then to 100 K, and relaxed it. r²SCAN at 500 eV (PAW, Γ point, dipole correction) then relaxed it for up to 12 steps, towards 0.12 eV/Å. Atoms tagged 0 stayed where the potentials put them, and those tagged 2 moved as one body. The undoped stacks' and crystalline oxides' values were calculated beforehand in the DFT code, with the same PAW files. A threshold shift is the vacuum step of a blank, which is the same stack with a layer of HfO₂, less this stack's.", "check_against_measurements": "This method missed its check: for six elements, differences between mean shifts were 0.32 V off, where 0.25 was allowed and predicting no change gives 0.44. That supports a large change's direction, and not its size. The other quantities are unchecked. No measured shift was compared for Ca. No measured shift was compared for Na.", "limits": "There is no silicon channel, gate metal or fixed charge, and the layer was put at the interface by hand. The potentials have no explicit long-range electrostatics. PET-MAD's energies favour large dipoles more than r²SCAN's do, so it probably exaggerates differences between layers. The slab's free faces can set its gap. The melt's height is fixed by an assumed volume for each oxide, which the added thickness mostly repeats.", "note": "This is one small glass. Its step scatters from glass to glass by 0.6 to 1.2 V, depending on the layer, so only the mean of many is a prediction. A state's shares are as the DFT code divides it among the atoms, and another division would give other shares.", "zero_of_the_shifts": "The blank only adds HfO₂ to HfO₂, which should shift nothing, yet its vacuum step lies 0.26 ± 0.05 V from that of the stack with no layer, for an unknown cause. So the zero of these shifts is unsure by about that much, and those from the blank were mostly more negative than the measured ones.", "threshold_shift_of_all_cells_V": {"mean": -1.185, "standard_error": 0.087, "cells": 128, "mean_from_the_stack_with_no_layer": -0.92}, "r2SCAN": {"vacuum_step_hafnia_less_silica_eV": -1.611, "slab_gap_eV": 3.338, "highest_filled_state_shares": {"Si": 0.05, "O": 0.92, "Hf": 0.0, "Ca": 0.01, "Na": 0.02}, "lowest_empty_state_shares": {"Si": 0.0, "O": 0.42, "Hf": 0.57, "Ca": 0.0, "Na": 0.0}, "threshold_shift_V": -0.791, "largest_force_left_eV_per_angstrom": 0.074, "dopants": {"Ca": {"effective_coordination_number": 5.32, "oxygen_bond_angstrom": 2.386, "share_of_its_oxygens_on_Si": 0.38, "share_of_its_oxygens_on_Hf": 0.83}, "Na": {"effective_coordination_number": 3.69, "oxygen_bond_angstrom": 2.374, "share_of_its_oxygens_on_Si": 0.62, "share_of_its_oxygens_on_Hf": 0.56}}, "Si_O_Si_bridges": 41, "oxygens_on_one_Si": 14, "O_O_bonds": 0}, "structure_from_the_learned_potentials": {"cell_angstrom": [10.5, 10.5, 28.0], "elements": "Si O O O O O Si Si Si O O Si O O O O Si O Si O O Si Si O O O Si O O Si O O Si Si O Si O Si O O Si Si Si O O O O O Si O O O O O O O O O Si O O O Si O Si O Si O O O Si O Hf Hf Hf O O O O O O O O O O O O Hf Hf Hf O O Hf Hf Hf O Hf Hf O Hf Hf O O O O O Hf O O O Hf Hf O Hf O O O Hf O Hf O O O O O O O O Hf O O O O O O Hf Hf Hf O Hf O O O O Ca Na Ca Na O O Ca Ca O O Na O Na O", "tags": "11100010111010010101100000010100011110001100100101010010101101101001010122221122211221111112112221212121112211112111221221111222221221212221112211111111111111", "positions_angstrom": [[2.185, 7.63, 10.607], [9.111, 5.624, 9.634], [6.689, 0.264, 15.469], [1.648, 9.165, 5.414], [3.771, 7.743, 5.036], [7.476, 1.032, 5.677], [2.47, 2.268, 12.124], [8.667, 5.42, 8.09], [9.497, 7.091, 10.339], [2.684, 3.169, 13.417], [6.736, 1.162, 10.073], [5.131, 8.196, 5.823], [9.38, 0.171, 12.595], [7.151, 5.95, 7.97], [3.136, 3.356, 6.979], [6.99, 1.171, 12.656], [9.757, 3.975, 6.068], [0.651, 7.474, 10.143], [4.71, 3.02, 6.951], [2.794, 3.394, 10.967], [1.678, 4.474, 9.101], [0.182, 9.459, 6.03], [2.316, 7.725, 5.732], [6.136, 0.165, 7.699], [9.752, 8.157, 5.692], [8.655, 4.036, 7.256], [6.038, 0.501, 6.139], [3.459, 0.958, 12.048], [9.465, 2.635, 5.262], [1.795, 4.682, 10.742], [4.958, 1.707, 6.013], [1.26, 6.576, 5.313], [10.224, 6.617, 5.878], [6.569, 9.802, 16.778], [3.776, 7.423, 14.584], [5.541, 1.095, 8.977], [7.488, 3.117, 14.571], [5.891, 5.716, 6.981], [1.317, 1.88, 8.281], [0.708, 3.971, 6.785], [3.882, 10.11, 11.157], [10.249, 5.736, 12.795], [0.189, 0.71, 8.44], [9.818, 6.382, 7.449], [8.87, 2.271, 11.192], [0.458, 9.828, 7.606], [9.933, 0.17, 5.314], [4.269, 0.309, 9.669], [9.016, 1.282, 6.03], [0.966, 1.732, 11.919], [6.062, 6.858, 5.807], [10.347, 0.437, 9.995], [9.345, 1.273, 7.651], [4.539, 5.926, 7.873], [3.52, 7.684, 9.642], [2.402, 7.455, 7.342], [2.534, 9.09, 11.293], [9.585, 5.311, 5.139], [10.032, 1.146, 11.459], [0.494, 4.698, 11.712], [4.741, 8.423, 7.394], [7.285, 8.306, 16.813], [7.693, 4.811, 14.411], [5.104, 2.772, 8.496], [7.214, 2.202, 11.368], [5.697, 9.625, 5.316], [1.774, 3.389, 7.85], [2.578, 6.087, 11.153], [5.662, 4.224, 6.381], [8.526, 8.277, 9.992], [3.788, 7.325, 8.149], [5.155, 9.379, 11.79], [4.451, 4.446, 22.524], [7.951, 9.699, 22.542], [6.2, 1.782, 21.428], [7.951, 0.667, 21.15], [4.032, 6.569, 17.479], [6.12, 4.38, 18.378], [6.202, 8.404, 22.912], [4.452, 3.193, 20.939], [7.954, 8.448, 20.957], [9.542, 7.122, 19.251], [5.142, 2.139, 17.649], [6.198, 5.594, 22.957], [6.197, 0.348, 22.964], [1.182, 7.417, 17.094], [2.713, 1.581, 15.451], [1.163, 2.961, 18.817], [2.117, 5.658, 17.759], [4.274, 8.123, 18.671], [2.779, 3.555, 17.342], [4.451, 0.666, 21.142], [4.297, 3.554, 18.865], [0.972, 8.508, 18.784], [4.45, 9.7, 22.539], [0.95, 0.667, 21.143], [0.95, 4.448, 22.53], [9.203, 0.944, 17.779], [4.453, 8.446, 20.956], [3.085, 3.62, 15.296], [7.949, 4.446, 22.528], [0.733, 1.456, 17.308], [2.7, 0.35, 22.96], [10.192, 2.098, 14.388], [6.218, 7.559, 19.292], [2.656, 9.497, 18.556], [2.702, 7.036, 21.437], [9.697, 3.154, 22.903], [9.823, 2.121, 19.366], [9.323, 0.25, 15.871], [6.484, 3.322, 16.637], [1.92, 7.458, 15.02], [9.704, 8.406, 22.913], [8.044, 8.39, 18.767], [7.371, 10.4, 18.127], [1.422, 9.418, 15.04], [7.951, 5.922, 21.144], [9.7, 1.785, 21.432], [2.49, 7.141, 19.369], [9.702, 7.037, 21.438], [2.702, 5.595, 22.957], [2.008, 5.317, 15.689], [9.786, 9.649, 18.675], [0.837, 6.623, 13.579], [2.869, 1.918, 19.355], [2.702, 3.155, 22.895], [0.946, 3.194, 20.946], [9.702, 0.35, 22.964], [2.701, 1.783, 21.426], [7.95, 3.194, 20.942], [2.638, 4.583, 19.439], [9.7, 5.595, 22.958], [0.952, 5.919, 21.143], [8.245, 2.642, 17.322], [0.951, 8.445, 20.956], [0.85, 0.777, 15.342], [0.951, 9.701, 22.538], [6.201, 7.037, 21.436], [6.199, 3.152, 22.897], [8.378, 1.244, 14.251], [4.936, 4.129, 15.542], [9.259, 4.953, 13.847], [4.452, 5.919, 21.139], [2.701, 8.407, 22.91], [8.49, 4.437, 18.896], [10.08, 4.081, 15.833], [5.611, 6.516, 15.746], [4.886, 4.37, 10.186], [9.34, 6.743, 11.927], [6.439, 3.536, 11.332], [7.438, 9.618, 11.298], [3.435, 0.735, 17.43], [7.619, 5.08, 16.065], [6.638, 5.808, 13.774], [4.975, 7.062, 12.69], [0.289, 4.588, 18.039], [5.026, 0.426, 13.779], [5.018, 9.492, 17.255]]}, "structure_after_r2SCAN": {"cell_angstrom": [10.5, 10.5, 28.0], "elements": "Si O O O O O Si Si Si O O Si O O O O Si O Si O O Si Si O O O Si O O Si O O Si Si O Si O Si O O Si Si Si O O O O O Si O O O O O O O O O Si O O O Si O Si O Si O O O Si O Hf Hf Hf O O O O O O O O O O O O Hf Hf Hf O O Hf Hf Hf O Hf Hf O Hf Hf O O O O O Hf O O O Hf Hf O Hf O O O Hf O Hf O O O O O O O O Hf O O O O O O Hf Hf Hf O Hf O O O O Ca Na Ca Na O O Ca Ca O O Na O Na O", "tags": "11100010111010010101100000010100011110001100100101010010101101101001010122221122211221111112112221212121112211112111221221111222221221212221112211111111111111", "positions_angstrom": [[2.292, 7.539, 10.673], [9.161, 5.542, 9.629], [7.043, -0.115, 15.411], [1.648, 9.165, 5.414], [3.771, 7.743, 5.036], [7.476, 1.032, 5.677], [2.617, 2.173, 12.065], [8.667, 5.42, 8.09], [9.612, 6.954, 10.402], [2.802, 3.054, 13.37], [6.786, 1.167, 10.065], [5.131, 8.196, 5.823], [9.584, 0.012, 12.53], [7.151, 5.95, 7.97], [3.136, 3.356, 6.979], [7.172, 0.988, 12.648], [9.757, 3.975, 6.068], [0.761, 7.347, 10.209], [4.71, 3.02, 6.951], [2.971, 3.297, 10.909], [1.757, 4.45, 9.101], [0.182, 9.459, 6.03], [2.316, 7.725, 5.732], [6.136, 0.165, 7.699], [9.752, 8.157, 5.692], [8.655, 4.036, 7.256], [6.038, 0.501, 6.139], [3.597, 0.859, 12.058], [9.465, 2.635, 5.262], [1.968, 4.591, 10.724], [4.958, 1.707, 6.013], [1.26, 6.576, 5.313], [10.224, 6.617, 5.878], [6.958, 9.385, 16.698], [4.123, 7.085, 14.546], [5.569, 1.088, 8.988], [7.84, 2.829, 14.525], [5.891, 5.716, 6.981], [1.317, 1.88, 8.281], [0.708, 3.971, 6.785], [3.986, 10.01, 11.163], [10.473, 5.558, 12.798], [0.189, 0.71, 8.44], [9.818, 6.382, 7.449], [8.98, 2.179, 11.238], [0.458, 9.828, 7.606], [9.933, 0.17, 5.314], [4.33, 0.249, 9.679], [9.016, 1.282, 6.03], [1.121, 1.643, 11.794], [6.062, 6.858, 5.807], [10.37, 0.358, 9.967], [9.345, 1.273, 7.651], [4.539, 5.926, 7.873], [3.558, 7.682, 9.644], [2.402, 7.455, 7.342], [2.635, 9.0, 11.368], [9.585, 5.311, 5.139], [10.162, 1.066, 11.431], [0.671, 4.545, 11.68], [4.741, 8.423, 7.394], [7.691, 7.899, 16.697], [8.018, 4.52, 14.426], [5.104, 2.772, 8.496], [7.32, 2.103, 11.429], [5.697, 9.625, 5.316], [1.774, 3.389, 7.85], [2.753, 5.987, 11.143], [5.662, 4.224, 6.381], [8.648, 8.149, 10.077], [3.788, 7.325, 8.149], [5.278, 9.274, 11.748], [4.856, 3.949, 22.422], [8.357, 9.201, 22.44], [6.606, 1.284, 21.326], [8.356, 0.169, 21.048], [4.418, 6.12, 17.421], [6.496, 3.879, 18.348], [6.608, 7.907, 22.81], [4.858, 2.696, 20.838], [8.36, 7.95, 20.855], [9.94, 6.664, 19.154], [5.477, 1.696, 17.501], [6.604, 5.096, 22.855], [6.603, -0.15, 22.862], [1.558, 7.009, 17.037], [3.101, 1.233, 15.271], [1.545, 2.503, 18.716], [2.477, 5.23, 17.701], [4.679, 7.668, 18.599], [3.126, 3.131, 17.242], [4.856, 0.168, 21.04], [4.654, 3.078, 18.778], [1.378, 8.094, 18.715], [4.856, 9.203, 22.437], [1.356, 0.17, 21.041], [1.356, 3.95, 22.428], [9.587, 0.493, 17.664], [4.859, 7.948, 20.854], [3.45, 3.28, 15.218], [8.355, 3.948, 22.426], [1.139, 1.003, 17.201], [3.106, -0.147, 22.858], [10.508, 1.792, 14.362], [6.626, 7.086, 19.19], [3.069, 9.054, 18.487], [3.108, 6.539, 21.335], [10.103, 2.657, 22.801], [10.219, 1.638, 19.26], [9.7, -0.143, 15.747], [6.833, 2.905, 16.568], [2.275, 7.103, 14.996], [10.109, 7.909, 22.811], [8.452, 7.926, 18.658], [7.76, 9.965, 18.052], [1.848, 9.08, 15.068], [8.357, 5.424, 21.042], [10.106, 1.287, 21.33], [2.882, 6.687, 19.281], [10.108, 6.54, 21.336], [3.108, 5.097, 22.855], [2.38, 4.971, 15.627], [10.178, 9.202, 18.573], [1.104, 6.422, 13.542], [3.256, 1.446, 19.241], [3.108, 2.657, 22.793], [1.352, 2.697, 20.844], [10.108, -0.148, 22.862], [3.106, 1.286, 21.324], [8.356, 2.697, 20.84], [3.023, 4.12, 19.358], [10.106, 5.097, 22.856], [1.358, 5.422, 21.042], [8.605, 2.178, 17.198], [1.357, 7.947, 20.854], [1.217, 0.432, 15.234], [1.356, 9.204, 22.436], [6.607, 6.539, 21.334], [6.605, 2.655, 22.795], [8.69, 0.948, 14.215], [5.313, 3.732, 15.45], [9.572, 4.718, 13.873], [4.858, 5.422, 21.037], [3.106, 7.909, 22.808], [8.872, 3.98, 18.785], [10.471, 3.758, 15.732], [5.954, 6.175, 15.706], [5.054, 4.294, 10.241], [9.504, 6.55, 11.98], [6.54, 3.436, 11.479], [7.52, 9.598, 11.177], [3.782, 0.263, 17.261], [7.942, 4.721, 16.089], [6.978, 5.53, 13.794], [5.365, 6.873, 12.686], [0.662, 4.133, 17.962], [5.24, 0.255, 13.769], [5.417, 9.034, 17.176]]}, "run_times": ["melt and quench of 2 cells with the learned potential PET-MAD, 64 runs (158 atoms): 2,185 to 5,118 s each on 4 vCPUs (AMD EPYC, Intel Xeon).", "r²SCAN relaxation, 128 runs (158 atoms): 114 to 1,376 s each on 16 vCPUs (AMD EPYC, Intel Xeon).", "HSE06 single point, 4 runs (158 atoms): 381 to 628 s each on 16 vCPUs (AMD EPYC)."]}